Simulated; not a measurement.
{"compound": "Hf(C8H8F3)2Cl2", "formula": "C16H16Cl2F6Hf", "g_per_mol": 571.7, "ligands_with_charges_guessed_from_their_bond_lengths": {"C8H8F3": "FC(F)(F)CC[c-]1cccc1, bound by 5 C in the start", "Cl": "[Cl-], bound by 1 Cl in the start"}, "crystal": "This packing is hypothetical. The start is the measured structure of Zr(C8H8F3)2Cl2 (at 173 K, Steffen et al., 2007, doi:10.1021/om700457c; COD 4073557), with its Zr replaced by Hf. A real crystal of the compound, if there is one, may pack or join in another way, which would probably make it less volatile. As it's used here, it's in C2/c and is made of molecules, with 2 C16H16Cl2F6Hf in a primitive cell.", "method": "Plane-wave PAW DFT in VASP 6.6.1, at 520 eV, without spin–orbit coupling. rev-vdW-DF2 relaxed the crystal, with its cell and in its starting symmetry unless a mode at Γ proved clearly unstable, and the free molecule. r²SCAN-D4, r²SCAN+rVV10 and, in all but the dearest crystals, PBE0-D4 are single points on those structures. The compound is taken to stay this crystal and to evaporate whole: melting, other crystal forms, the loss of a ligand and decomposition weren't calculated, so a value doesn't show that it can be sublimed. Each molecule is in a cube that keeps it over 9 Å from its images, with a dipole correction. The crystal's k-mesh is 3×2×1 for its energies, in a primitive cell of 6.6×10.5×14.3 Å. PBE0's exact exchange is cut off at 7 Å in both phases. No larger or smaller molecule was tried in the vapour. Its vibrations weren't calculated, so it has no vapour pressure, and the crystal's stability is untested.", "known_errors": ["In a check against measurements, rev-vdW-DF2 met our marks for enthalpies and temperatures, but missed our mark for changes between like compounds. They're mostly halides, carbonyls, cyclopentadienyls and β-diketonates, with no amide or alkoxide. Some vibrations, single points and gases' shapes were redone after its first scores.", "On 69 measured crystals the enthalpy's mean error was 13% in rev-vdW-DF2, 13% in r²SCAN-D4, 19% in r²SCAN+rVV10 and 11% in PBE0-D4, with biases of +8%, +3%, +17% and +3%. Part of that is the measurements', as two of one compound differ by 13% on average, in the 39 that have several. In rev-vdW-DF2 the change between 92 like pairs was off by 14 kJ/mol (81% of its mean size), with the right sign in 40 of the 53 changes of 10 kJ/mol or more.", "On 29, the kelvins at which a measured pressure is reached were off by 8%, 12%, 8% and 12%, in that order of methods, and the pressures by a mean 1.0, 1.6, 1.0 and 1.7 powers of ten. For the 16 metal-organics, hypothetical packings included, log10 of the calculated pressure over the measured one averaged +1.2, +1.9, +0.1 and +2.4, and 9 M(acac)3's entropies of sublimation were 12 to 20% too high, which r²SCAN+rVV10's high enthalpies offset.", "Hypothetical packings were off by 24% in 25 enthalpies and 15% in 6 temperatures, in rev-vdW-DF2. The worst temperature, ZrBr4's, was off by -44%.", "A second DFT program, our DFT code, repeated 44 early crystals' static energies on the same structures. It differed by a mean 1.5% in r²SCAN+rVV10, but was always lower in rev-vdW-DF2: by 4 to 7% for compounds with carbon, and by up to 18% for halides.", "In small crystals, 680 eV (six tested) or finer grids (five) moved the static energies by 0.6% at most. Another 3 Å on the least vacuum and the mesh's least repeat (eleven) moved them by up to 0.3%, or 2% in SbI3. A larger cell for the vibrations moved six crystals' entropies by up to 1.6%, and their lowest optical modes by up to 7%, but in 39 whose first cell had forces of over 0.04 eV/Å it moved the entropy by up to 6%, and in 17 of those a low mode by 10 to 58%. ", "For a random 30 early molecules of over 35 atoms, a longer search of the gas's shapes, from another seed, gained at most 0.6 kJ/mol (0.3% of the static energy). "], "spin": {"net_unpaired_electrons": "0", "about": "No other spin of the crystal's own molecule was calculated."}, "sublimation": [{"change": "Hf(C8H8F3)2Cl2, crystal → Hf(C8H8F3)2Cl2, gas", "static_energy_kJ_per_mol": {"rev-vdW-DF2": 157.5, "r²SCAN-D4": 140.2, "r²SCAN+rVV10": 168.3, "PBE0-D4": 134.8, "range": "33.5 kJ/mol, 22% of their mean size"}, "enthalpy_at_298_K_kJ_per_mol_guessed_as_2RT_less": {"rev-vdW-DF2": 152.5, "r²SCAN-D4": 135.3, "r²SCAN+rVV10": 163.3, "PBE0-D4": 129.8, "range": "33.5 kJ/mol, 23% of their mean size"}}], "parts_of_the_first_static_energy_kJ_per_mol": {"parting_the_rigid_molecules_in_rev-vdW-DF2": 167.0, "their_relaxing_in_the_gas_in_rev-vdW-DF2": -9.5, "the_D4_term_of_r²SCAN-D4": 70.7, "the_D4_term_of_PBE0-D4": 115.2}, "in_rev-vdW-DF2": {"mean_bonds_Å": {"relaxed_crystal": {"Hf–Cl": 2.427, "Hf–C": 2.496}, "gas": {"Hf–Cl": 2.403, "Hf–C": 2.509}}, "crystal": {"density_g_per_cm3": 2.177, "short_contacts_between_molecules_Å": {"Cl···H": 2.59, "F···H": 2.47, "C···H": 2.92, "Hf···F": 4.02}, "space_group": "C2/c", "hall_symbol": "-C 2yc", "cell_Å_and_degrees": [19.971, 6.589, 14.475, 90.0, 113.666, 90.0], "fractional_sites": "Hf 0.0000 0.6696 0.7500; Cl 0.0597 0.4209 0.6850; F 0.2399 0.7684 0.2757; F 0.3527 0.6629 0.3598; F 0.2698 0.6094 0.4206; C 0.2940 0.7505 0.3709; C 0.3119 0.9517 0.4243; C 0.8761 0.4363 0.5277; C 0.9018 0.9223 0.6749; C 0.9522 0.9512 0.6287; C 0.8670 0.7319 0.6422; C 0.9488 0.7777 0.5692; C 0.8965 0.6395 0.5779; H 0.2619 0.0060 0.4313; H 0.3249 0.0573 0.3749; H 0.8620 0.3313 0.5764; H 0.9236 0.3720 0.5176; H 0.8910 0.0291 0.7247; H 0.9870 0.0835 0.6381; H 0.8265 0.6639 0.6652; H 0.9814 0.7506 0.5255"}, "gas": {"Hf(C8H8F3)2Cl2": {"search": "The learned potential OrbMol-v2 relaxed 48 shaken starts, with any groups turned, and no other isomer tried. DFT relaxed the shape that it has in the crystal's start, and the potential's lowest. The second ended lower, by 3.0 kJ/mol. One ring was then turned halfway to its next atom and it was relaxed again, which gained under 0.3 kJ/mol, if anything. It was then relaxed again from the form that DFT gave the same ligands on another metal, which lowered it by 2.6 kJ/mol.", "ligand_atoms_at_bonding_distance": "Hf has 10 C and 2 Cl", "dipole_D": 8.36, "structure_Å": "Hf 0.919 0.511 -0.459; Cl 0.725 -1.050 1.357; Cl -1.414 0.666 -1.012; F -2.424 -4.608 -0.809; F -3.069 -3.129 -2.301; F -1.668 -4.723 -2.870; F -3.455 1.335 3.747; F -1.625 0.516 4.647; F -2.003 2.679 4.704; C -1.992 -3.849 -1.861; C -2.118 1.562 3.915; C -0.832 -2.969 -1.474; C -1.410 1.721 2.594; C -0.362 -2.091 -2.637; C 0.095 1.942 2.770; C 2.388 0.462 -2.459; C 2.882 -0.508 -1.539; C 1.438 2.912 -0.620; C 2.580 2.304 -0.024; C 1.126 0.019 -2.917; C 1.933 -1.565 -1.476; C 0.374 2.849 0.323; C 2.201 1.833 1.254; C 0.840 -1.248 -2.321; C 0.833 2.180 1.485; H -0.032 -3.638 -1.118; H -1.154 -2.351 -0.622; H -1.889 2.568 2.079; H -1.606 0.815 2.001; H -0.118 -2.732 -3.502; H -1.187 -1.433 -2.951; H 0.261 2.812 3.431; H 0.533 1.069 3.278; H 2.886 1.383 -2.753; H 3.829 -0.469 -1.004; H 1.390 3.374 -1.604; H 3.566 2.209 -0.472; H 0.469 0.549 -3.604; H 2.023 -2.448 -0.848; H -0.632 3.222 0.153; H 2.834 1.290 1.954"}}}, "run_times": ["r²SCAN single point on a molecule, to choose its spin, in VASP (41 atoms): 80 s on 16 vCPUs (Intel Xeon).", "rev-vdW-DF2 relaxation of a crystal and its cell in VASP (82 atoms): 821 s on 16 vCPUs (AMD EPYC).", "single points on a crystal, up to r²SCAN+rVV10, in VASP (82 atoms): 398 s on 16 vCPUs (AMD EPYC).", "single points on a crystal, up to PBE0, in VASP (82 atoms): 3,147 s on 16 vCPUs (AMD EPYC).", "rev-vdW-DF2 single point on a molecule in its crystal's shape, in VASP (41 atoms): 198 s on 16 vCPUs (AMD EPYC).", "a search of a molecule's shapes, with the learned potential OrbMol-v2 (41 atoms): 222 s on 8 vCPUs (Intel Xeon).", "rev-vdW-DF2 relaxation of a molecule in VASP, 4 runs (41 atoms): 1,108 to 3,769 s each on 16 vCPUs (AMD EPYC, Intel Xeon).", "single points on a molecule, up to r²SCAN+rVV10, in VASP (41 atoms): 322 s on 16 vCPUs (Intel Xeon).", "single points on a molecule, up to PBE0, in VASP (41 atoms): 621 s on 16 vCPUs (Intel Xeon)."]}